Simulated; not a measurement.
{"property": "binding of a point defect to a dislocation", "host": "AlAs", "host_structure": "zinc-blende", "dislocation": "perfect 60° dislocation", "burgers_vector": "1/2⟨110⟩, 4.02 Å long", "line": "⟨110⟩", "glide_plane": "{111}", "core": "Al core", "form": "glide set, with a 5/7 ring and a single period (rings as seen along the line)", "defect": "interstitial H", "series": ["Interstitials at the perfect 60° dislocation (Al core) in AlAs, by defect", "Interstitial H at the dislocations of AlAs, by dislocation"], "definition": "The defect's energy in the perfect crystal less that at its best place found at the core, each over the same cell without it, so that a positive value means attraction. The defect is defined by the atoms added and removed, and may take any shape. The main value has the Fermi level at the middle of each method's own gap, and on each side the charge that HSE06 makes stable there, among those found. The cores' own bands keep their filling.", "cell": "A periodic cell of 576 atoms, 16.1 Å long along the line, has two straight dislocations of opposite sign. Each lies 20 Å from the nearest other, and the cell was strained to cancel its mean stress, except along the line. They were begun undissociated, and the cell is too small for widely split partials. The two cores are chemically unlike, and can carry opposite charges, which shifts each one's electrostatic potential. One dislocation takes the defect.", "method": "Plane-wave PAW DFT in our DFT code, at 0 K, with no vibrations or spin–orbit coupling. Every run has a cutoff of 330 eV (the middle of its fade, and below the program's default for many elements), with our DFT code's larger frozen core for As, and Gaussian smearing of 0.01 eV. r²SCAN relaxed the structures, at its own lattice. The values in HSE06 and a dielectric-dependent r²SCAN hybrid (12.1% exact exchange, which is 1/ε∞ in r²SCAN) are single points on those. Each supercell's energy follows our DFT code's search for lower electronic states, magnetic ones included. The reference is a perfect supercell of 576 atoms with the same length along the line. Forces are under 0.02 eV/Å, at the k-point (¼, ¼, ¼). Charged cells have Kumagai and Oba's correction, with r²SCAN's static permittivity (a mean of 10.3), and the two cells are aligned by the potential at the atoms farthest from the cores. A charge counts only where our own test finds its carriers bound to the defect, and not spread through the cell or along a core. A carrier that only a hybrid's own relaxation would trap is missed.", "search": "At the core the learned potential PET-MAD made 96 relaxations, from unlike hollows and other places and from random leaps. At each charge of the main search another learned potential relaxed 76 starts. DFT relaxed 24 structures: the lowest of those, and at other charges its own lowest and some with a bond opened. The perfect crystal was searched likewise, with 12 in DFT.", "known_errors": "This kind of calculation missed its small check against measurements. In Si, r²SCAN binds neutral O 44% and neutral B 90% more strongly than measured, and neutral Au 53% more weakly, though measurements average over sites. A weaker check of sites, mostly against images of nitride alloys, passed with 9 of 10: in eight cases in GaN, AlN and diamond (four from one experiment) r²SCAN puts the solute on the observed side of the core, as its size alone would, and in GaN it picks the dislocation that gathers more Al, but not the one that gathers more Mg. Binding energies in other hosts, and the charge levels, are unchecked. In 15 repeats, a cell with 1.8 times the atoms changed r²SCAN's binding by 0.025 eV (3%) on average, and by up to 0.08 eV (20%) for a charged dopant in GaAs. In 5, a longer line changed it by 0.016 eV (1%) on average. In 29 random cases, two searches from different seeds, one twice as wide and neither with exchanges of atoms, gave main values within 0.05 eV in 25. For a vacancy and an interstitial in SiC they differed by 0.6 and 0.7 eV (19 and 66%). In 6 cases the energy at some charge differed by over 0.1 eV, so the other charges and the levels are less sure. On 67 bindings in 14 semiconductors, r²SCAN in VASP differed by 0.024 eV (2%) on average, and at most by 0.18 eV (43%), for Cu in InP. That leaves out five in which VASP ended in another spin state, and those in which it gave no value. In 58 tests of r²SCAN, PBEsol and RPBE on small cells, these settings gave forces within 0.5% of those at 600 eV with the default cores.", "charge": {"at_the_core": 0, "in_the_perfect_crystal": -1}, "binding_energy_eV": {"r²SCAN": 1.57, "HSE06": 1.56, "dielectric-dependent r²SCAN hybrid": 1.65}, "agreement": "All find attraction. They span 0.09 eV, or 6% of their mean size.", "by_charge": {"+3": {"r²SCAN at the core": "leaves holes in a band", "r²SCAN in the perfect crystal": "not calculated"}, "+1": {"r²SCAN at the core": "2 Al at 1.74 Å, 0.0 μB", "r²SCAN in the perfect crystal": "1 As + 1 Al at 1.54–1.83 Å, 0.0 μB", "binding_eV": {"r²SCAN": 1.45, "HSE06": 1.37}}, "0": {"r²SCAN at the core": "2 Al at 1.69–1.73 Å, 1.0 μB", "r²SCAN in the perfect crystal": "2 Al + 1 As at 1.99–2.22 Å, 1.0 μB", "binding_eV": {"r²SCAN": 2.17}}, "−1": {"r²SCAN at the core": "2 Al at 1.69–1.75 Å, 0.0 μB", "r²SCAN in the perfect crystal": "2 Al at 1.85–1.86 Å, 0.0 μB", "binding_eV": {"r²SCAN": 1.54, "HSE06": 1.48}}, "−2": {"r²SCAN at the core": "2 Al at 1.69–1.74 Å, 1.0 μB, but not stable while the clean core is neutral, so the core itself may hold these carriers", "r²SCAN in the perfect crystal": "not calculated"}, "−3": {"r²SCAN at the core": "2 Al at 1.69–1.74 Å, 0.0 μB, but not stable while the clean core is neutral, so the core itself may hold these carriers", "r²SCAN in the perfect crystal": "leaves electrons in a band"}}, "charge_levels": {"about": "Transitions between the charges that count, in eV above the perfect crystal's valence edge, so with no shallow, hydrogen-like ones. HSE06 has only the charges that r²SCAN makes stable, or nearly so, in or near its gap, at the core or in the crystal. The core's are given only within the window in which the clean core stays neutral, as judged by the clean array's bands and by opening or forming a bond to trap two carriers, with like trials of one.", "r²SCAN": {"crystal's_gap": 1.81, "in_the_perfect_crystal": {"+1/−1": 0.81}, "window": [0.4, 1.21], "at_the_core": {"+1/0": 0.6, "0/−1": 0.94}, "binding_eV_with_the_Fermi_level_at_the_window's_ends": [1.45, 1.54]}, "HSE06": {"crystal's_gap": 2.09, "in_the_perfect_crystal": {"+1/−1": 1.04}, "window": [0.43, 1.48], "at_the_core": {"+1/0": 0.85, "0/−1": 1.12}, "binding_eV_with_the_Fermi_level_at_the_window's_ends": [1.37, 1.48]}}, "by_place": {"about": "r²SCAN's binding at each unlike place that it relaxed, with the charge +1 there and in the perfect crystal.", "columns": ["x from the core's middle (Å)", "y", "the clean site's volume (% over the crystal's)", "nearest atoms", "binding (eV)"], "rows": [[0.6, 0.9, 4.7, "2 Al at 1.74 Å", 1.45], [0.8, 0.7, 1.8, "2 Al at 1.69–1.70 Å", 1.43], [0.8, 0.6, 5.8, "2 Al at 1.65–1.71 Å", 1.15], [0.9, -2.9, 8.5, "1 As at 1.54 Å", 0.44], [0.1, -4.4, 8.8, "1 As at 1.56 Å", 0.24]]}, "structures_in_r²SCAN": {"about": "Of the main states. Atoms are given in Å from the guest, with z along the line, and at the core y normal to {111}. The crystal's nearest neighbours are 2.46 Å apart. An interstitial's clean site is the six nearest atoms of the clean cell. A Löwdin charge depends on its basis, and suits only a comparison of the two places.", "clean_core": {"period_ang": 4.02, "in_8.03_ang_of_line": {"rings_of_3_4_5_or_7_atoms": {"5": 2, "7": 6}, "atoms_without_their_four_usual_neighbours": {"Al bonded to 1 Al and 2 As": 2, "Al bonded to 1 Al and 3 As": 2}}, "shortest_and_longest_bonds_ang": {"Al–As": [2.38, 2.64], "Al–Al": [2.53, 2.53]}, "least_and_greatest_bond_angle_deg": [92, 141]}, "at_the_core": {"ang_from_the_core's_middle": 1.0, "side": "the extra half-plane's (compressed)", "clean_site's_Voronoi_volume_percent_over_the_crystal's": 1.8, "electron's_potential_energy_at_the_clean_site_over_the_far_atoms'_eV": -0.02, "nearest_atoms": "2 Al at 1.69–1.73 Å", "host_atoms_that_moved_over_0.3_bonds": 1, "Lowdin_charge_e": -0.18, "moment_added_to_the_cell_muB": 1.0, "atoms": ["H 0.00 0.00 0.00", "Al 1.66 0.17 0.28", "Al -0.97 0.36 -1.38", "As -2.89 -0.92 -0.65", "As 2.49 -0.96 -1.71", "As -1.25 2.72 -1.17", "As 2.04 2.53 0.58", "As 2.35 -0.90 2.33", "Al 1.02 3.43 -1.41", "Al -0.93 0.38 3.76", "Al -2.20 -3.31 -0.30", "Al 1.56 0.12 -3.66", "As -1.24 2.57 2.81", "Al -2.40 3.37 0.87", "Al 1.75 -3.36 -1.92", "Al -0.95 0.33 -4.13", "Al -4.06 -0.04 1.32", "Al 1.72 -3.33 2.10", "Al 1.02 3.39 2.65"]}, "in_the_perfect_crystal": {"nearest_atoms": "2 Al at 1.85–1.86 Å", "host_atoms_that_moved_over_0.3_bonds": 0, "Lowdin_charge_e": -0.24, "moment_added_to_the_cell_muB": 0.0, "charge_correction_eV": 0.07, "atoms": ["H 0.00 0.00 0.00", "Al 0.85 -0.78 -1.45", "Al -0.08 1.85 0.15", "Al -2.43 -0.98 0.20", "Al 1.06 -0.98 2.23", "As 1.13 1.59 -1.95", "As -1.34 -1.84 -1.82", "As -2.51 1.47 0.20", "As 1.09 1.46 2.27", "As 2.25 -1.83 0.26", "As -1.27 -1.81 2.22"]}}, "run_times": ["r²SCAN relaxation of the host alone in the dipole's cell, with a search for lower electronic states, in our DFT code (576 atoms): 31 s on one H100.", "a search of a defect's sites and shapes, with the learned potential PET-MAD, 2 runs (576 atoms): 423 to 544 s each on 16 vCPUs (AMD EPYC).", "r²SCAN relaxation of the defect in the dipole's cell, with a search for lower electronic states, in our DFT code, 24 runs (577 atoms): 31 to 229 s each on one H100.", "relaxations with a learned potential, and not DFT, 11 runs (577 atoms): 13 to 31 s each on one shared H100.", "r²SCAN relaxation of the host after the guest has left, in the dipole's cell, with a search for lower electronic states, in our DFT code, 6 runs (576 atoms): 32 to 45 s each on one H100.", "HSE06 single point of the defect in the dipole's cell, with a search for lower electronic states, in our DFT code, 5 runs (577 atoms): 50 to 57 s each on one H100.", "HSE06 single point of the host alone in the dipole's cell, with a search for lower electronic states, in our DFT code (576 atoms): 49 s on one H100.", "r²SCAN relaxation of carriers that the clean core traps, in the dipole's cell, with a search for lower electronic states, in our DFT code, 6 runs (576 atoms): 59 to 169 s each on one H100.", "HSE06 single point of carriers that the clean core traps, in the dipole's cell, with a search for lower electronic states, in our DFT code, 3 runs (576 atoms): 52 to 53 s each on one H100.", "dielectric-dependent r²SCAN hybrid single point of the defect in the dipole's cell, with a search for lower electronic states, in our DFT code (577 atoms): 74 s on one H100.", "dielectric-dependent r²SCAN hybrid single point of the host alone in the dipole's cell, with a search for lower electronic states, in our DFT code (576 atoms): 70 s on one H100.", "r²SCAN relaxation of the host alone in the perfect supercell, with a search for lower electronic states, in our DFT code (576 atoms): 24 s on one H100.", "r²SCAN relaxation of the defect in the perfect supercell, with a search for lower electronic states, in our DFT code, 12 runs (577 atoms): 30 to 60 s each on one H100.", "HSE06 single point of the defect in the perfect supercell, with a search for lower electronic states, in our DFT code, 2 runs (577 atoms): 48 s each on one H100.", "HSE06 single point of the host alone in the perfect supercell, with a search for lower electronic states, in our DFT code (576 atoms): 50 s on one H100.", "dielectric-dependent r²SCAN hybrid single point of the defect in the perfect supercell, with a search for lower electronic states, in our DFT code (577 atoms): 71 s on one H100.", "dielectric-dependent r²SCAN hybrid single point of the host alone in the perfect supercell, with a search for lower electronic states, in our DFT code (576 atoms): 72 s on one H100."]}